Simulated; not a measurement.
{"title": "Infrared bands before and after a step. First ligand exchange, on amorphous InGaZnO₄ with 6.9 OH per nm²: MoO₂Cl₂ binds at O–H and loses Cl as HCl", "sort": "first ligand exchange", "process": "Steps of this sort occur in a precursor's half-cycle of atomic layer deposition. These molecules and this surface are one of many combinations that were calculated for comparison, and need not be a working process.", "equation": "O–H* + MoO₂Cl₂ → O–MoO₂Cl* + HCl", "notation": "A star marks what is bound to the surface.", "surface": "amorphous InGaZnO₄ with 6.9 OH per nm²", "molecules": ["MoO₂Cl₂, dichlorodioxomolybdenum", "HCl, hydrogen chloride"], "series": [{"series": "on several surfaces: MoO₂Cl₂ binds at X–H and loses Cl as HCl", "what_changes": "the surface", "here": "amorphous InGaZnO₄ with 6.9 OH per nm²"}], "method": {"structures": "The slab was cut from a glass that the learned potential PET-MAD-S 1.6 quenched from the melt, and that r²SCAN+rVV10 relaxed to zero stress. Its lower part is held, and carries three split water molecules. That potential placed the water, and annealed the slab, and r²SCAN+rVV10 then chose among several forms. This is one patch of 1.2 nm² of one glass, whose sites differ from each other and from other patches'. A learned potential (or in a few steps a rule) proposed the step's product, and r²SCAN+rVV10 in our DFT code relaxed it and the surface before the step. Lower forms may exist. The periodic cell is 10.83 by 10.76 Å at 88°, with about 10 Å of vacuum along z. For this record each method relaxed all but the 49 held atoms again, in that same cell, by our quasi-Newton optimiser on VASP's forces, to 0.015 eV/Å unless a doubt says otherwise.", "dft": "Plane-wave PAW DFT in VASP 6.6.1, with a cutoff of 520 eV, the Γ point alone, Gaussian smearing of 0.01 eV, a dipole correction, and no spin unless a note says so. A value is r²SCAN+rVV10's unless it names another method.", "vibrations": "Each method's force constants are from central differences of its forces, at ±0.03 Å, or ±0.015 Å for an H on C, N, O, F or another H. Only the atoms whose positions are listed move: the added and the reacting groups, some other groups whose bond to H the step stretches, shortens or turns, and some of the atoms that hold them. The others are held in place, and atoms that a translation of the slab relates share their constants.", "bands": "A band gathers nearby modes with one assignment, and gives their summed intensity and their mean wavenumber, weighted by the intensities of r²SCAN+rVV10's modes. Another method's modes, and those with every moving H replaced by D, are matched by overlap, and left out where that is poor. Modes under 300 cm⁻¹ aren't given, nor the slab's own, nor most that are dark because like groups move out of phase. A band's coupling is the kinetic energy that the held neighbours would have as free masses, as a share of its own. It's stated from 4%, where the band is less sure, and the band is left out from 8%, or from 30% for a ligand's own motion. Some that are given still lie among the slab's own phonons, and would mix with them.", "assignments": "Our code makes the assignments, by each bond's share of the potential energy and the bends' kinetic energies. Shares are rough for bends, and for bonds in a ring or a bridge, so a name with a share under half is unsure too. “On” lists a group's bonded neighbours, and a dash says nothing of a bond's order. Symmetric and antisymmetric compare a bridge's bonds to like atoms, and otherwise the like bonds of the atom that is named first. A skeletal bend changes the directions of the named atom's bonds to heavy atoms. Its share is scaled down above 1100 cm⁻¹, where such motion is mostly recoil. A group is called hydrogen-bonded if its H points towards a C, N, O or F within 2.2 Å, and weakly so within 2.6 Å. Those limits are 2.3 and 2.9 Å for a heavier chalcogen or halogen, and 1.8 and 2.05 Å for a hydride. A force constant is the Cartesian one between the bond's two atoms, along the bond, and not a valence one.", "intensities": "An intensity is the usual double-harmonic one, per mole of cells, for only the named directions of the field. The normal one is from the slope of the whole cell's dipole, so it includes the slab's screening, and is that for a field in the vacuum. That slope is found from the forces in fields of ±0.1 V/Å in PBEsol, and otherwise from the displacements. The in-plane one sums both directions, from PBEsol's Born charges by perturbation theory, with no dipole correction. These are rough on so few k-points, and what their sum misses zero by is taken off the slab's own heavy atoms. ", "anharmonicity": "“With anharmonicity” is an estimate for stretches of H, which takes each bond as a Morse oscillator whose exponent is from DFT's forces at ±0.06 Å, with one exponent for all of a carbon's H. It's rough for hydrogen-bonded groups."}, "known_errors": ["Against 27 measured bands of groups on oxides and nitrides, mostly as powders or films, r²SCAN+rVV10's wavenumbers (with anharmonicity for stretches of H, and otherwise harmonic) are a median 1.5% off, or 27 cm⁻¹, with 11 too high. 25 are within 6%, and the worst is 9% off. Of 24 differences of 20 cm⁻¹ or more between like bands, 19 have the right sign, and their median error is 60%. 2 more measured bands couldn't be matched with a calculated one. 1 hadn't finished, and couldn't turn the verdict. That missed our marks, which were a median of 2.5%, nine in ten within 6%, four signs in five, and differences to 50%.", "Intensities weren't checked on surfaces. In 21 measured bands of 8 small gases, r²SCAN+rVV10's are a median 18% off, and lie between 0.7 and 1.6 times the measured ones, which are themselves unsure by 10 to 20%.", "On 10 structures, letting one more shell of atoms move moved the bands above 1200 cm⁻¹ by a median of under 0.1% (at most 0.9%), and moved or split the lower ones by a median 0.7% (at most 7.4%). The former's intensities of over 10 km/mol changed by a median of under 1% (at most 87%).", "On 10 structures, a cutoff of 800 eV with finer grids (or on a metal a finer k-mesh and semicore shells) moved the bands above 1200 cm⁻¹ by a median 0.4% (at most 0.9%), and moved or split the lower ones by a median 0.2% (at most 2.1%). The former's intensities of over 10 km/mol changed by a median 3% (at most 25%).", "Wavenumbers are unscaled, and are for this one structure at rest, with its periodic images moving in phase. Overtones, Fermi resonances, line widths, temperature, other conformers and sites, and coupling to groups that are held are all left out."], "before_the_step": {"moving_atoms": "Ga₂H₅O₅", "modes_given": "16 of 36", "bands": [{"assignment": "O–H stretch of OH on Ga", "at": "O97", "modes": 1, "harmonic_per_cm": {"r²SCAN+rVV10": 3814, "rev-vdW-DF2": 3670, "PBEsol": 3717}, "with_anharmonicity_per_cm": 3628, "harmonic_with_D_per_cm": 2776, "bond_Å": {"r²SCAN+rVV10": 0.961, "rev-vdW-DF2": 0.973, "PBEsol": 0.971}, "force_constant_eV_per_Å2": 50.2}, {"assignment": "O–H stretch of OH on Ga and In", "at": "O76", "modes": 1, "harmonic_per_cm": {"r²SCAN+rVV10": 3772, "rev-vdW-DF2": 3644, "PBEsol": 3670}, "with_anharmonicity_per_cm": 3586, "harmonic_with_D_per_cm": 2746, "bond_Å": {"r²SCAN+rVV10": 0.965, "rev-vdW-DF2": 0.975, "PBEsol": 0.975}, "force_constant_eV_per_Å2": 48.9}, {"assignment": "O–H stretch of OH on two Zn", "at": "O61", "modes": 1, "harmonic_per_cm": {"r²SCAN+rVV10": 3762, "rev-vdW-DF2": 3507, "PBEsol": 3642}, "with_anharmonicity_per_cm": 3573, "harmonic_with_D_per_cm": 2739, "bond_Å": {"r²SCAN+rVV10": 0.965, "rev-vdW-DF2": 0.982, "PBEsol": 0.976}, "force_constant_eV_per_Å2": 48.8}, {"assignment": "O–H stretch of weakly hydrogen-bonded OH on Ga", "at": "O66", "modes": 1, "harmonic_per_cm": {"r²SCAN+rVV10": 3688, "rev-vdW-DF2": 3661, "PBEsol": 3478}, "with_anharmonicity_per_cm": 3491, "harmonic_with_D_per_cm": 2685, "normal_intensity_km_per_mol": {"r²SCAN+rVV10": 0.9, "rev-vdW-DF2": 6.0, "PBEsol": 0.0}, "bond_Å": {"r²SCAN+rVV10": 0.969, "rev-vdW-DF2": 0.974, "PBEsol": 0.985}, "force_constant_eV_per_Å2": 47.1, "hydrogen_bond": "2.21 Å from H to O"}, {"assignment": "O–H stretch of hydrogen-bonded OH on Ga and In", "at": "O103", "modes": 1, "harmonic_per_cm": {"r²SCAN+rVV10": 3369, "rev-vdW-DF2": 3225, "PBEsol": 3112}, "with_anharmonicity_per_cm": 3111, "harmonic_with_D_per_cm": 2458, "bond_Å": {"r²SCAN+rVV10": 0.983, "rev-vdW-DF2": 0.995, "PBEsol": 1.003}, "force_constant_eV_per_Å2": 40.0, "hydrogen_bond": "1.81 Å from H to O"}, {"assignment": "bend of OH on Ga and In", "at": "O103", "modes": 1, "harmonic_per_cm": {"r²SCAN+rVV10": 1052, "rev-vdW-DF2": 1042, "PBEsol": 1073}, "harmonic_with_D_per_cm": 778}, {"assignment": "bend of OH on Ga", "at": "O66", "modes": 1, "harmonic_per_cm": {"r²SCAN+rVV10": 987, "rev-vdW-DF2": 872, "PBEsol": 1018}, "harmonic_with_D_per_cm": 732}, {"assignment": "bend of OH on Ga and In", "at": "O76", "modes": 1, "harmonic_per_cm": {"r²SCAN+rVV10": 947, "rev-vdW-DF2": 918, "PBEsol": 922}, "harmonic_with_D_per_cm": 714}, {"assignment": "bend of OH on Ga", "at": "O97", "modes": 1, "harmonic_per_cm": {"r²SCAN+rVV10": 826, "rev-vdW-DF2": 824, "PBEsol": 813}}, {"assignment": "bend of OH on Ga and In", "at": "O103", "share_percent": 79, "mixed_with": "bend of OH on two Zn (18%)", "modes": 1, "harmonic_per_cm": {"r²SCAN+rVV10": 800, "rev-vdW-DF2": 797, "PBEsol": 837}, "harmonic_with_D_per_cm": 589, "normal_intensity_km_per_mol": {"r²SCAN+rVV10": 2.0, "rev-vdW-DF2": 1.4, "PBEsol": 0.7}}, {"assignment": "bend of OH on two Zn", "at": "O61", "modes": 1, "harmonic_per_cm": {"r²SCAN+rVV10": 766, "PBEsol": 762}, "harmonic_with_D_per_cm": 567, "normal_intensity_km_per_mol": {"r²SCAN+rVV10": 1.8, "PBEsol": 0.6}}, {"assignment": "Ga–O stretch of OH on Ga", "at": "O66", "modes": 1, "harmonic_per_cm": {"r²SCAN+rVV10": 683, "rev-vdW-DF2": 641, "PBEsol": 669}, "harmonic_with_D_per_cm": 668, "bond_Å": {"r²SCAN+rVV10": 1.789, "rev-vdW-DF2": 1.807, "PBEsol": 1.785}, "force_constant_eV_per_Å2": 19.8}, {"assignment": "Ga–O stretch of OH on Ga", "at": "O97", "share_percent": 49, "mixed_with": "bend of OH on two Zn (39%)", "modes": 2, "harmonic_per_cm": {"r²SCAN+rVV10": 618, "rev-vdW-DF2": 630, "PBEsol": 615}, "range_per_cm": [616, 635], "by_field_per_cm": {"normal": 623, "in_plane": 616}, "bond_Å": {"r²SCAN+rVV10": 1.824, "rev-vdW-DF2": 1.84, "PBEsol": 1.829}, "force_constant_eV_per_Å2": 16.5}, {"assignment": "torsion of OH on Ga", "at": "O66", "modes": 1, "harmonic_per_cm": {"r²SCAN+rVV10": 522, "PBEsol": 576}, "harmonic_with_D_per_cm": 381}, {"assignment": "bend of OH on Ga and In", "at": "O76", "coupling_percent": 8, "modes": 1, "harmonic_per_cm": {"r²SCAN+rVV10": 392, "rev-vdW-DF2": 393, "PBEsol": 406}, "harmonic_with_D_per_cm": 316}], "strongest_left_out_for_their_coupling": ["Ga–O stretch of OH on Ga and In", "In–O stretch of OH on Ga and In", "symmetric Zn–O stretch of OH on two Zn", "antisymmetric Zn–O stretch of OH on two Zn"], "agreement": "rev-vdW-DF2's wavenumbers lie a mean 3.0% below r²SCAN+rVV10's, and it agrees on the order of 14 of 17 pairs of bands 20 to 200 cm⁻¹ apart. PBEsol's wavenumbers lie a mean 0.4% below r²SCAN+rVV10's, and it agrees on the order of 24 of 25 pairs of bands 20 to 200 cm⁻¹ apart.", "positions_Å": "O61 2.92 8.69 14.49; O66 -3.80 6.14 16.31; O76 -6.91 13.94 15.05; Ga81 -2.38 6.41 15.26; Ga83 -3.80 9.19 14.31; O97 -4.76 9.06 15.86; H98 -4.84 9.90 16.33; H99 3.40 8.76 15.33; H102 -4.26 6.99 16.42; O103 1.30 6.62 13.59; H104 1.86 7.29 14.05; H105 -6.82 14.70 15.63"}, "after_the_step": {"moving_atoms": "Ga₂MoH₄O₇Cl", "modes_given": "17 of 45", "bands": [{"assignment": "O–H stretch of OH on Ga and Mo", "at": "O97", "modes": 1, "harmonic_per_cm": {"r²SCAN+rVV10": 3783, "rev-vdW-DF2": 3657, "PBEsol": 3670}, "with_anharmonicity_per_cm": 3595, "harmonic_with_D_per_cm": 2754, "bond_Å": {"r²SCAN+rVV10": 0.963, "rev-vdW-DF2": 0.973, "PBEsol": 0.974}, "force_constant_eV_per_Å2": 49.2}, {"assignment": "O–H stretch of weakly hydrogen-bonded OH on two Zn", "at": "O61", "modes": 1, "harmonic_per_cm": {"r²SCAN+rVV10": 3713, "rev-vdW-DF2": 3567, "PBEsol": 3557}, "with_anharmonicity_per_cm": 3512, "harmonic_with_D_per_cm": 2704, "bond_Å": {"r²SCAN+rVV10": 0.966, "rev-vdW-DF2": 0.977, "PBEsol": 0.979}, "force_constant_eV_per_Å2": 47.6, "hydrogen_bond": "2.46 Å from H to Cl"}, {"assignment": "O–H stretch of hydrogen-bonded OH on Ga and In", "at": "O76", "modes": 1, "harmonic_per_cm": {"r²SCAN+rVV10": 3409, "rev-vdW-DF2": 3266, "PBEsol": 3163}, "with_anharmonicity_per_cm": 3159, "harmonic_with_D_per_cm": 2486, "bond_Å": {"r²SCAN+rVV10": 0.981, "rev-vdW-DF2": 0.994, "PBEsol": 1.001}, "force_constant_eV_per_Å2": 40.5, "hydrogen_bond": "1.78 Å from H to O"}, {"assignment": "O–H stretch of hydrogen-bonded OH on Ga and In", "at": "O103", "modes": 1, "harmonic_per_cm": {"r²SCAN+rVV10": 3275, "rev-vdW-DF2": 3119, "PBEsol": 3016}, "with_anharmonicity_per_cm": 2999, "harmonic_with_D_per_cm": 2391, "bond_Å": {"r²SCAN+rVV10": 0.987, "rev-vdW-DF2": 1.001, "PBEsol": 1.008}, "force_constant_eV_per_Å2": 38.0, "hydrogen_bond": "1.75 Å from H to O"}, {"assignment": "bend of OH on Ga and In", "at": "O76 O103", "modes": 2, "harmonic_per_cm": {"r²SCAN+rVV10": 1098, "rev-vdW-DF2": 1087, "PBEsol": 1113}, "harmonic_with_D_per_cm": 807}, {"assignment": "symmetric Mo–O stretch of O on Mo", "at": "O108", "modes": 1, "harmonic_per_cm": {"r²SCAN+rVV10": 988, "rev-vdW-DF2": 961, "PBEsol": 978}, "harmonic_with_D_per_cm": 988, "bond_Å": {"r²SCAN+rVV10": 1.699, "rev-vdW-DF2": 1.708, "PBEsol": 1.7}, "force_constant_eV_per_Å2": 45.2}, {"assignment": "antisymmetric Mo–O stretch of O on Mo", "at": "O107", "modes": 1, "harmonic_per_cm": {"r²SCAN+rVV10": 936, "rev-vdW-DF2": 909, "PBEsol": 916}, "harmonic_with_D_per_cm": 935, "bond_Å": {"r²SCAN+rVV10": 1.707, "rev-vdW-DF2": 1.719, "PBEsol": 1.714}, "force_constant_eV_per_Å2": 43.5}, {"assignment": "bend of OH on Ga and Mo", "at": "O97", "modes": 1, "harmonic_per_cm": {"r²SCAN+rVV10": 893, "rev-vdW-DF2": 871, "PBEsol": 856}, "harmonic_with_D_per_cm": 680}, {"assignment": "Mo–O stretch of O on Ga and Mo", "at": "O66", "share_percent": 38, "mixed_with": "Ga–O stretch of O on Ga and Mo (19%)", "modes": 1, "harmonic_per_cm": {"r²SCAN+rVV10": 842, "PBEsol": 819}, "bond_Å": {"r²SCAN+rVV10": 1.83, "rev-vdW-DF2": 1.843, "PBEsol": 1.831}, "force_constant_eV_per_Å2": 25.1}, {"assignment": "bend of OH on Ga and In", "at": "O103", "share_percent": 58, "mixed_with": "Mo–O stretch of O on Ga and Mo (16%)", "modes": 1, "harmonic_per_cm": {"r²SCAN+rVV10": 824}, "harmonic_with_D_per_cm": 592, "normal_intensity_km_per_mol": {"r²SCAN+rVV10": 0.2}}, {"assignment": "bend of OH on two Zn", "at": "O61", "modes": 1, "harmonic_per_cm": {"r²SCAN+rVV10": 809, "PBEsol": 802}, "normal_intensity_km_per_mol": {"r²SCAN+rVV10": 0.0, "PBEsol": 0.2}}, {"assignment": "bend of OH on Ga and In", "at": "O76", "modes": 1, "harmonic_per_cm": {"r²SCAN+rVV10": 652, "rev-vdW-DF2": 646, "PBEsol": 697}, "harmonic_with_D_per_cm": 464}, {"assignment": "bend of OH on two Zn", "at": "O61", "share_percent": 78, "modes": 1, "harmonic_per_cm": {"r²SCAN+rVV10": 616, "rev-vdW-DF2": 615, "PBEsol": 636}, "harmonic_with_D_per_cm": 453, "normal_intensity_km_per_mol": {"r²SCAN+rVV10": 0.4, "rev-vdW-DF2": 0.0, "PBEsol": 0.1}}, {"assignment": "Ga–O stretch of OH on Ga and Mo", "at": "O97", "modes": 1, "harmonic_per_cm": {"r²SCAN+rVV10": 584, "rev-vdW-DF2": 558, "PBEsol": 564}, "harmonic_with_D_per_cm": 556, "bond_Å": {"r²SCAN+rVV10": 1.859, "rev-vdW-DF2": 1.87, "PBEsol": 1.86}, "force_constant_eV_per_Å2": 12.7}, {"assignment": "Ga–O stretch of O on Ga and Mo", "at": "O66", "share_percent": 64, "mixed_with": "Mo–O stretch of O on Ga and Mo (27%)", "coupling_percent": 4, "modes": 1, "harmonic_per_cm": {"r²SCAN+rVV10": 488, "rev-vdW-DF2": 475, "PBEsol": 478}, "harmonic_with_D_per_cm": 488, "bond_Å": {"r²SCAN+rVV10": 1.827, "rev-vdW-DF2": 1.84, "PBEsol": 1.829}, "force_constant_eV_per_Å2": 12.7}, {"assignment": "bend of OH on Ga and Mo", "at": "O97", "share_percent": 37, "mixed_with": "Mo–Cl stretch of Cl on Mo (21%)", "coupling_percent": 5, "modes": 1, "harmonic_per_cm": {"r²SCAN+rVV10": 407, "rev-vdW-DF2": 392, "PBEsol": 416}, "normal_intensity_km_per_mol": {"r²SCAN+rVV10": 0.7, "rev-vdW-DF2": 0.7, "PBEsol": 2.9}}], "strongest_left_out_for_their_coupling": ["In–O stretch of OH on Ga and In", "Ga–O stretch of OH on Ga and In", "Zn–O stretch of OH on two Zn", "bend of OH on Ga and Mo", "skeletal bend at Mo on Cl and four O"], "agreement": "rev-vdW-DF2's wavenumbers lie a mean 2.9% below r²SCAN+rVV10's, and it agrees on the order of 15 of 15 pairs of bands 20 to 200 cm⁻¹ apart. PBEsol's wavenumbers lie a mean 1.7% below r²SCAN+rVV10's, and it agrees on the order of 25 of 25 pairs of bands 20 to 200 cm⁻¹ apart."}, "difference_spectrum": {"about": "r²SCAN+rVV10's harmonic spectrum of the moving groups alone, after the step less before, for a field along the normal, with Gaussian lines 20 cm⁻¹ wide at half height. These are its largest peaks above 1150 cm⁻¹ that come from the bands given, each as the km/mol of one line of the same height. A band that only shifts makes a loss beside a gain, though one of the two can be too low or too weak to be listed. Gases aren't included. Nor are any groups that were held, whose intensities can change by as much or more, as an adsorbate screens or turns them.", "peaks": [{"per_cm": 3814, "mostly": "O–H stretch of OH on Ga"}, {"per_cm": 3788, "mostly": "O–H stretch of OH on Ga and Mo"}, {"per_cm": 3766, "mostly": "O–H stretch of OH on two Zn"}, {"per_cm": 3713, "mostly": "O–H stretch of weakly hydrogen-bonded OH on two Zn"}, {"per_cm": 3409, "mostly": "O–H stretch of hydrogen-bonded OH on Ga and In"}, {"per_cm": 3369, "mostly": "O–H stretch of hydrogen-bonded OH on Ga and In"}, {"per_cm": 3275, "mostly": "O–H stretch of hydrogen-bonded OH on Ga and In"}], "held_groups": "By PBEsol's forces in fields of ±0.1 V/Å, and with each bond as a local mode, the held bonds' stretches' summed normal intensity goes from 51 to 46 km/mol for 3 O–H."}, "run_times": ["r²SCAN+rVV10 relaxation in VASP, after a rough warm-up in PBEsol, 2 runs (105 to 108 atoms): 3,338 to 5,800 s each on 32 vCPUs (AMD EPYC).", "r²SCAN+rVV10 force constants and dipole derivatives by finite differences in VASP, after a rough warm-up in PBEsol, 12 runs (105 to 108 atoms): 2,916 to 9,049 s each on 32 vCPUs (AMD EPYC).", "rev-vdW-DF2 relaxation in VASP, after a rough warm-up in PBEsol, 2 runs (105 to 108 atoms): 2,579 to 6,753 s each on 16 vCPUs (AMD EPYC).", "rev-vdW-DF2 force constants and dipole derivatives by finite differences in VASP, after a rough warm-up in PBEsol, 10 runs (105 to 108 atoms): 2,237 to 14,084 s each on 16 vCPUs (AMD EPYC, Intel Xeon).", "PBEsol relaxation in VASP, after a rough warm-up in PBEsol, 2 runs (105 to 108 atoms): 1,062 to 1,271 s each on 16 vCPUs (AMD EPYC).", "PBEsol force constants and dipole derivatives by finite differences in VASP, after a rough warm-up in PBEsol, 10 runs (105 to 108 atoms): 888 to 6,025 s each on 16 vCPUs (AMD EPYC).", "PBEsol Born charges by perturbation theory in VASP, after a rough warm-up in PBEsol, 2 runs (105 to 108 atoms): 5,778 to 17,791 s each on 16 vCPUs (AMD EPYC).", "PBEsol forces in two fields along the normal in VASP, after a rough warm-up in PBEsol, 2 runs (105 to 108 atoms): 698 to 954 s each on 16 vCPUs (AMD EPYC)."]}